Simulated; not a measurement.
{"formula": "Ba2Zn3In", "space_group": "Fmmm", "property": "electric field gradients and quadrupole couplings", "method": {"name": "r²SCAN", "program": "dft", "known_error": "In our tests on 74 crystals, 83 quadrupole couplings of various elements lay typically 10% from the measured ones, and within 25% four times in five, though small ones can be far off."}, "notes": ["The gradients are for atoms at rest. Vzz is the tensor's principal value of largest size. A coupling is the size of eQVzz/h, for the isotope's tabulated quadrupole moment Q (Stone, IAEA, INDC(NDS)-0833, 2021). A site's number counts its element's sites in the structure's order.", "Spin–orbit coupling is left out, which can move the gradients at and beside In. In our tests it moved some heavy elements' by next to nothing, and Bi's in Bi₂Se₃ by over half."], "caution": "Some of these results are doubtful; see the notes after them.", "values": {"sites": {"Ba1": {"Vzz_1e21_V_per_m2": -4.96, "asymmetry": 0.43, "isotope": "137Ba", "quadrupole_coupling_size_MHz": 28.3, "highest_NQR_line_MHz": 14.6}, "Ba2": {"Vzz_1e21_V_per_m2": 7.42, "asymmetry": 0.54, "isotope": "137Ba", "quadrupole_coupling_size_MHz": 42.3, "highest_NQR_line_MHz": 22.2}, "Zn1": {"Vzz_1e21_V_per_m2": 8.95, "asymmetry": 0.16, "isotope": "67Zn", "quadrupole_coupling_size_MHz": 26.4, "highest_NQR_line_MHz": 7.88}, "Zn2": {"Vzz_1e21_V_per_m2": 7.84, "asymmetry": 0.25, "isotope": "67Zn", "quadrupole_coupling_size_MHz": 23.1, "highest_NQR_line_MHz": 6.85}, "In": {"Vzz_1e21_V_per_m2": 4.34, "asymmetry": 0.44, "Vzz_axis": "along a", "isotope": "115In", "quadrupole_coupling_size_MHz": 81.0, "highest_NQR_line_MHz": 13.3}}}, "structure": {"cell": {"a": 9.4, "b": 9.413, "c": 16.496}, "sites": [["Ba", "8f", 0.25, 0.25, 0.25], ["Ba", "8g", 0.2349, 0, 0], ["Zn", "8i", 0, 0, 0.1648], ["Zn", "16m", 0, 0.2486, 0.0809], ["In", "8i", 0, 0, 0.337]], "relaxed_in": "r²SCAN", "starting_structure": "a calculated one from the Alexandria database"}, "ground_state": {"method": "r²SCAN", "program": "dft", "energy_above_hull_meV_per_atom": 72, "magnetic_order": "none"}, "notes_on_the_results": {"notes": ["By Löwdin's projections, In's p orbital along the axis of Vzz holds 0.95 electrons, and the two across it 1.00 each on average. These counts move charge from anions to cations, so they compare only between sites with like neighbours, and to about 0.03 electron. In our tests an imbalance of under 0.2 electron followed the gradient poorly.", "At Ba1, Ba2, Zn1 and Zn2, a coarser mesh of k-points may change the gradient by up to a quarter, or by 0.04 × 10²¹ V/m² where it is small.", "The remaining notes are on the crystal's structure and ground state.", "Another structure of this formula, one from Alexandria in space group Cm, lies 9 meV per atom below the crystal."]}, "run_times": {"this_property": ["r²SCAN single point with electric field gradients, 2 runs (12 atoms): 14 s (243 k-points) and 15 s (512 k-points) on 16 vCPUs (AMD EPYC).", "r²SCAN single point (12 atoms, 243 k-points): 15 s on 16 vCPUs (AMD EPYC).", "Together these used 12 vCPU-minutes."]}}